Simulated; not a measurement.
{"formula": "Ba2ZnZrSe5", "space_group": "Cmc2_1", "property": "refractive index and optical absorption", "method": {"name": "r²SCAN+rVV10 by independent particles, moved to HSE06's gap, without excitons, local fields, phonons or spin–orbit coupling", "program": "dft", "known_error": "In our tests on 54 crystals with direct gaps over 1.2 eV, it missed the refractive index measured below the gap by 3% on average, while Abbe numbers were about a quarter too high, and absorption near the edge was often only half the measured."}, "notes": ["The onsets share the error of HSE06's gap. In our tests on 150 semiconductors to which it gave 1 to 4 eV, HSE06 missed the measured gap by 0.3 eV on average, and was up to about 1 eV too narrow in ionic ones."], "caution": "Some of these results are doubtful; see the notes after them.", "values": {"refractive_index_at_long_wavelengths": 2.64, "electronic_permittivity": 6.96, "refractive_index_at_589_nm": 2.98, "refractive_index_at_589_nm_by_polarisation": {"along a": 3.15, "along b": 2.97, "along c": 2.8}, "birefringence_at_long_wavelengths": 0.187, "birefringence_at_589_nm": 0.356, "abbe_number": null, "onset_of_direct_absorption_at_1_per_μm_eV": 1.71, "onset_above_band_gap_eV": 0.38, "onset_of_direct_absorption_at_10_per_μm_eV": 2.75, "direct_absorption_at_589_nm_per_μm": 1.8, "efficiency_of_an_ideal_solar_cell_0.5_μm_thick_by_direct_absorption_percent": 21.6}, "structure": {"cell": {"a": 4.127, "b": 18.56, "c": 13.041}, "sites": [["Ba", "4a", 0, 0.1136, 0], ["Ba", "4a", 0, 0.1264, 0.3765], ["Zn", "4a", 0, 0.4417, 0.2457], ["Zr", "4a", 0, 0.2073, 0.6737], ["Se", "4a", 0, 0.0594, 0.6427], ["Se", "4a", 0, 0.2891, 0.0371], ["Se", "4a", 0, 0.3056, 0.3153], ["Se", "4a", 0, 0.3476, 0.6851], ["Se", "4a", 0, 0.4995, 0.408]], "relaxed_in": "r²SCAN+rVV10", "starting_structure": "a calculated one from the Alexandria database"}, "ground_state": {"method": "r²SCAN+rVV10", "program": "dft", "energy_above_hull_meV_per_atom": 24, "magnetic_order": "none"}, "notes_on_the_results": {"notes": ["Every transition is moved up by 0.46 eV, which makes the least direct gap 1.40 eV, as in HSE06. The band gap in HSE06 is 1.33 eV, and without phonons nothing is absorbed between the two.", "The transition across r²SCAN+rVV10's least direct gap, at Γ, is weak: its Kane energy 2|p|²/m is 0.02 eV, as a mean over polarisations (0.00 along a, 0.05 along b and 0.00 along c). That is summed over the 2 transitions within about 0.03 eV of the lowest. The first transition at that point whose mean Kane energy is 1 eV or more lies 1.31 eV higher.", "Direct absorption that is under 1 per μm, but can still matter in a thick piece, begins at the least direct gap of 1.40 eV.", "Some polarisation reaches 1 per μm at 1.52 eV, and at 2.00 eV all of them do, a spread of 0.48 eV. By axis, it is first reached at 1.52 eV along a, 1.86 eV along b and 2.00 eV along c. In between, the strongest absorption falls back to 0.80 per μm, at 1.65 eV.", "Up to 8 eV, the mean ε₂, smoothed by 0.1 eV, has peaks of 7.2 at 3.0 eV and 9.0 at 5.7 eV.", "Light of 589 nm lies above the direct gap, so the index there is the real part of a complex one, which we haven't tested and which can change fast with the wavelength. The mean index rises by 0.2769 from 656 to 486 nm, for an Abbe number of 7.2, which doesn't count, since the crystal absorbs at or near those wavelengths.", "Sunlight (AM1.5G) offers 35.2 mA/cm² above the band gap of 1.33 eV, of which a film 500 nm thick on a mirror, with no reflection at its front, absorbs 22.9 by direct transitions. With only the radiative loss of a perfect absorber with that gap, a film's efficiency would be 21.6%.", "Spin–orbit coupling, which is left out, narrows the least direct gap by 0.13 eV, and may move the onsets by as much.", "The remaining notes are on the crystal's structure and ground state.", "At its size, the gap in r²SCAN+rVV10 is typically 20 to 40% too narrow, by our tests, and can be under half the real one."]}, "run_times": {"this_property": ["HSE06 single point with band energies (18 atoms, 40 k-points, bands at 2 k-points): 36 s on 32 vCPUs (AMD EPYC).", "r²SCAN+rVV10 single point with independent-particle optics (18 atoms, 80 k-points, 243 bands, k·p interpolation between the k-points): 99 s on 16 vCPUs (AMD EPYC).", "r²SCAN+rVV10 single point with independent-particle optics (18 atoms, 80 k-points, 1 k-point for the optics, 58 empty bands): 51 s on 16 vCPUs (AMD EPYC).", "Together these used 59 vCPU-minutes."]}}